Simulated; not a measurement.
{"formula": "ZrSiAs", "space_group": "P4/nmm", "property": "relaxed structure and formation energy", "method": {"name": "r²SCAN", "program": "dft", "known_error": "On compounds other than oxides and halides in our tests, it missed measured formation enthalpies by 0.06 eV per atom and volumes by 1.6% on average. Its competing phases and elements may have used any of our builds. Put on one zero, their energies agreed within 0.13 meV per atom in nine of ten, but about one magnetic run in fifty ended in another state."}, "notes": ["A learned potential took the relaxation's first steps, and DFT finished it. No distortion of lower symmetry was looked for, except any that an order of spins or orbitals brings, so the crystal may be unstable against one.", "The hull is built from a list of measured and predicted phases of these elements, in the same method. Most of those were relaxed by a learned potential and then loosely by DFT, which in a few left the potential's cell as it was.", "In our tests the cohesive energies of 22 transition metals missed by 0.4 eV per atom on average, and a compound carries its elements' errors in proportion.", "The states at the Fermi level are averaged over about 0.1 eV.", "The formation energy is relative to ω-Zr (lower in r²SCAN than its usual form), diamond Si and black As (not its usual form)."], "caution": "Some of these results are doubtful; see the notes after them.", "values": {"formation_energy_eV_per_atom": -0.823, "energy_above_hull_meV_per_atom": 64, "cohesive_energy_eV_per_atom": 5.23, "band_gap_eV": 0.0, "states_at_fermi_level_per_eV_per_atom": 0.3, "unenhanced_sommerfeld_coefficient_mJ_per_K2_per_mol_of_atoms": 0.7, "density_g_per_cm3": 5.92, "volume_Å3_per_atom": 18.17, "magnetic_order": "none", "dimensions_of_bonding": 3, "is_polar": false, "nearest_neighbours_Å": {"Si–Si": 2.56, "Zr–As": 2.74}, "neighbours": {"Zr": "5 As (4 at 2.74 and 1 at 2.93 Å), 4 Si at 2.85 Å and 4 Zr at 3.62 Å", "Si": "4 Si at 2.56 Å and 4 Zr at 2.85 Å", "As": "5 Zr (4 at 2.74 and 1 at 2.93 Å) [AsZr₅ square pyramid]"}, "lowest_mixture_of_other_formulas": [{"formula": "ZrAs", "space_group": "P6_3/mmc", "share_of_atoms": 0.667, "formation_energy_eV_per_atom": -1.332, "structure_is_from": "the Materials Project"}, {"formula": "Si", "share_of_atoms": 0.333}], "energy_above_that_mixture_meV_per_atom": 64}, "structure": {"origin_choice": 2, "cell": {"a": 3.618, "c": 8.327}, "sites": [["Zr", "2c", 0.25, 0.25, 0.2648], ["Si", "2a", 0.75, 0.25, 0], ["As", "2c", 0.25, 0.25, 0.6168]], "relaxed_in": "r²SCAN", "before_relaxation": {"source": "a calculated one from the Alexandria database", "space_group": "P4/nmm", "origin_choice": 2, "cell": {"a": 3.626, "c": 8.342}, "sites": [["Zr", "2c", 0.25, 0.25, 0.2629], ["Si", "2a", 0.75, 0.25, 0], ["As", "2c", 0.25, 0.25, 0.6135]]}}, "notes_on_the_results": {"notes": ["Through its 5 As, Zr shares edges with 8 Zr, and corners with 4 Zr (Zr–As–Zr 138°). That count leaves out Si.", "Learned potentials relaxed some other structures of this formula and put them higher, and DFT didn't calculate them, so one may still be lower. The nearest is in space group Pnma, and is estimated to lie about 10 meV per atom higher.", "The relaxed crystal is itself among the listed phases, one from Alexandria.", "No lower state came from starting with parallel spins."]}, "run_times": {"relaxation_and_ground_state": ["The learned potential PET-MAD, first guess at the structure, which DFT may not use (6 atoms): 12 s on 4 vCPUs (AMD EPYC).", "r²SCAN single point, 5 runs (6 atoms): from 5 s (294 k-points, light settings) to 9 s (294 k-points, spin-polarised, light settings) on 4 vCPUs (Intel Xeon), summing to 39 s.", "r²SCAN relaxation (6 atoms, 384 k-points, 6 steps): 12 s on 4 vCPUs (Intel Xeon).", "r²SCAN relaxation (6 atoms, 784 k-points, 4 steps): 4 s on 16 vCPUs (AMD EPYC).", "r²SCAN single point with band energies (6 atoms, 384 k-points, bands at 205 k-points): 15 s on 4 vCPUs (Intel Xeon).", "Together these used 6.3 vCPU-minutes."]}}